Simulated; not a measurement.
{"formula": "CaIrO4", "space_group": "P2_1", "property": "phonon spectrum", "method": {"name": "harmonic phonons by finite displacements in r²SCAN", "program": "The DFT code for the forces and phonopy 4.13 for the interpolation, with our own scripts for the force constants and sums", "known_error": "In our tests on crystals that r²SCAN makes magnetic metals, the highest optical frequency at Γ, without any longitudinal shift, was typically 4% from the measured one and at worst 19% (12 crystals), but it gave a stable ferromagnet (hcp Co) a large imaginary mode in two programs."}, "notes": ["The force constants are from frozen waves at 8 distinct wavevectors, on a superlattice that is at least 9 Å across.", "The electrons are smeared by 0.15 eV, which weakens any anomaly that comes from the Fermi surface.", "On a superlattice under 10 Å across the displacements may be off by 5% or more, since it has few of the long waves on which they rest.", "The sums over the modes are given whether or not the crystal survives to each temperature, and leave out anharmonicity, thermal expansion, the electrons' part and the spins' part.", "The k-points can move a metal's low modes far: in our tests a denser mesh raised one by half in one metal, and made a large imaginary one real in another.", "The spectrum is that of this magnetic state, and weak moments that the real metal lacks could hide an instability.", "An instability that the Fermi surface causes between the calculated wavevectors could be missed, as could a weak one to a uniform strain.", "The Debye temperature is that of a Debye spectrum with the same mean frequency, and can lie far from the usual one, which rests on the sound waves.", "The dispersion's lines are in the reciprocal axes of the conventional cell, and run from Γ up to the wave that doubles the primitive cell. A point with * is interpolated, which is least sure for the lowest branches, and can make a real mode imaginary. On a superlattice under 10 Å across, a low mode with * can be off by half or more, as one was in our test of HfVGe.", "Wavevectors q are in the reciprocal axes of the conventional cell.", "The values leave out spin–orbit coupling.", "The remaining notes are on the crystal's structure and ground state.", "Without a U, r²SCAN can turn an insulating oxide or halide with moments into a metal.", "The magnetic orders were compared without spin–orbit coupling, which is strong on Ir, and can change which is lowest.", "r²SCAN can give a metal moments that are too large, or that the real one lacks, and can choose the wrong order."], "caution": "Some of these results are doubtful; see the notes after them.", "values": {"has_imaginary_modes": false, "highest_frequency_cm-1": 773, "optical_frequencies_at_gamma_cm-1": [128, 134, 141, 168, 170, 184, 194, 207, 230, 257, 273, 277, 281, 283, 293, 333, 341, 351, 358, 398, 411, 434, 440, 454, 479, 586, 623, 637, 661, 664, 680, 723, 755], "frequencies_at_zone_boundary_cm-1": {"q = (0, 0, 1/2)": [52, 56, 99, 117, 139, 157, 169, 172, 187, 211, 217, 224, 231, 254, 272, 298, 302, 305, 333, 345, 359, 362, 400, 406, 431, 436, 460, 476, 590, 625, 646, 651, 672, 716, 727, 773], "q = (0, 1/2, 0)": [58, 58, 122, 122, 144, 144, 163, 163, 196, 196, 217, 217, 261, 261, 282, 282, 297, 297, 330, 330, 366, 366, 407, 407, 429, 429, 468, 468, 624, 624, 656, 656, 684, 684, 738, 738], "q = (1/2, 1/2, 1/2)": [70, 70, 102, 102, 122, 122, 148, 148, 206, 206, 213, 213, 238, 238, 288, 288, 303, 303, 356, 356, 379, 379, 389, 389, 441, 441, 476, 476, 599, 599, 645, 645, 685, 685, 739, 739], "q = (1/2, 0, 1/2)": [73, 75, 119, 130, 147, 150, 172, 179, 186, 198, 211, 227, 232, 235, 278, 312, 314, 320, 329, 349, 367, 368, 395, 404, 430, 440, 454, 460, 630, 630, 645, 647, 695, 716, 734, 752], "q = (0, 1/2, 1/2)": [75, 75, 123, 123, 138, 138, 159, 159, 203, 203, 221, 221, 241, 241, 277, 277, 308, 308, 344, 344, 373, 373, 398, 398, 434, 434, 472, 472, 626, 626, 656, 656, 687, 687, 751, 751], "q = (1/2, 0, 0)": [76, 95, 115, 121, 136, 141, 169, 178, 199, 207, 220, 229, 242, 251, 278, 286, 291, 294, 328, 341, 377, 384, 406, 407, 429, 439, 450, 458, 631, 635, 638, 651, 680, 687, 730, 739], "q = (1/2, 1/2, 0)": [80, 80, 100, 100, 132, 132, 171, 171, 199, 199, 219, 219, 246, 246, 278, 278, 291, 291, 365, 365, 375, 375, 391, 391, 436, 436, 477, 477, 599, 599, 639, 639, 693, 693, 729, 729]}, "dispersion_cm-1": {"(ζ, 0, 0)": {"ζ = 0": [0, 0, 0, 128, 134, 141, 168, 170, 184, 194, 207, 230, 257, 273, 277, 281, 283, 293, 333, 341, 351, 358, 398, 411, 434, 440, 454, 479, 586, 623, 637, 661, 664, 680, 723, 755], "ζ = 1/4*": [50, 66, 92, 122, 128, 140, 168, 172, 193, 203, 212, 236, 249, 267, 273, 281, 286, 295, 329, 343, 361, 379, 393, 412, 432, 439, 451, 470, 604, 625, 640, 657, 677, 682, 724, 750], "ζ = 1/2": [76, 95, 115, 121, 136, 141, 169, 178, 199, 207, 220, 229, 242, 251, 278, 286, 291, 294, 328, 341, 377, 384, 406, 407, 429, 439, 450, 458, 631, 635, 638, 651, 680, 687, 730, 739]}, "(0, ζ, 0)": {"ζ = 0": [0, 0, 0, 128, 134, 141, 168, 170, 184, 194, 207, 230, 257, 273, 277, 281, 283, 293, 333, 341, 351, 358, 398, 411, 434, 440, 454, 479, 586, 623, 637, 661, 664, 680, 723, 755], "ζ = 1/4*": [39, 74, 85, 95, 142, 144, 165, 172, 191, 192, 214, 237, 240, 269, 274, 282, 291, 308, 324, 344, 356, 361, 397, 414, 433, 436, 454, 478, 596, 638, 644, 652, 669, 689, 726, 751], "ζ = 1/2": [58, 58, 122, 122, 144, 144, 163, 163, 196, 196, 217, 217, 261, 261, 282, 282, 297, 297, 330, 330, 366, 366, 407, 407, 429, 429, 468, 468, 624, 624, 656, 656, 684, 684, 738, 738]}, "(0, 0, ζ)": {"ζ = 0": [0, 0, 0, 128, 134, 141, 168, 170, 184, 194, 207, 230, 257, 273, 277, 281, 283, 293, 333, 341, 351, 358, 398, 411, 434, 440, 454, 479, 586, 623, 637, 661, 664, 680, 723, 755], "ζ = 1/4*": [35, 39, 73, 121, 138, 150, 162, 180, 183, 203, 212, 221, 248, 265, 270, 293, 295, 299, 334, 340, 357, 359, 399, 409, 432, 438, 457, 477, 588, 624, 641, 655, 667, 698, 726, 765], "ζ = 1/2": [52, 56, 99, 117, 139, 157, 169, 172, 187, 211, 217, 224, 231, 254, 272, 298, 302, 305, 333, 345, 359, 362, 400, 406, 431, 436, 460, 476, 590, 625, 646, 651, 672, 716, 727, 773]}}, "density_of_states": {"bin_width_cm-1": 40, "percent_of_modes": [0, 4, 5, 9, 7, 9, 7, 8, 6, 8, 8, 6, 0, 0, 1, 6, 6, 4, 5, 0]}, "mean_frequency_cm-1": 358, "mean_frequency_by_element_cm-1": {"Ca": 206, "Ir": 193, "O": 437}, "debye_temperature_of_the_mean_frequency_K": 686, "widest_gap_cm-1": 107, "branch_groups": [{"branches": 24, "range_cm-1": [0, 414], "kinetic_energy_percent": {"O": 52, "Ca": 25, "Ir": 23}}, {"branches": 2, "range_cm-1": [428, 443], "kinetic_energy_percent": {"O": 96}}, {"branches": 2, "range_cm-1": [450, 479], "kinetic_energy_percent": {"O": 94}}, {"branches": 8, "range_cm-1": [586, 773], "kinetic_energy_percent": {"O": 96}}], "zero_point_energy_meV_per_atom": 66.5, "vibrational_free_energy_meV_per_atom": {"50 K": 66, "100 K": 65, "200 K": 56, "298 K": 39, "600 K": -47, "1000 K": -216}, "vibrational_entropy_J_per_K_mol_atoms": {"50 K": 1.2, "100 K": 4.7, "200 K": 12.6, "298 K": 19.4, "600 K": 34.4, "1000 K": 46.5}, "isochoric_heat_capacity_J_per_K_mol_atoms": {"50 K": 2.7, "100 K": 7.8, "200 K": 15.2, "298 K": 19.1, "600 K": 23.1, "1000 K": 24.2}, "isochoric_specific_heat_at_298_K_J_per_g_K": 0.386, "mean_on_site_force_constant_N_per_m": {"Ca": 118, "Ir": 661, "O": 212}, "rms_displacement_along_one_axis_at_298_K_Å": {"Ca": 0.095, "Ir": 0.057, "O": 0.085}, "rms_displacement_along_one_axis_at_0_K_Å": {"Ca": 0.05, "Ir": 0.026, "O": 0.056}, "rms_displacement_by_axis_at_298_K_Å": {"Ca": {"a": 0.087, "b": 0.102, "c": 0.098}, "Ir": {"a": 0.052, "b": 0.055, "c": 0.063}, "O": {"a": 0.081, "b": 0.088, "c": 0.086}}}, "structure": {"cell": {"a": 5.324, "b": 4.898, "c": 5.753, "beta": 101.96}, "sites": [["Ca", "2a", 0.2466, 0, 0.0677], ["Ir", "2a", 0.2475, 0.5602, 0.5005], ["O", "2a", 0.0219, 0.87, 0.382], ["O", "2a", 0.1437, 0.4235, 0.191], ["O", "2a", 0.3536, 0.7079, 0.8014], ["O", "2a", 0.4805, 0.2564, 0.616]], "relaxed_in": "r²SCAN", "starting_structure": "a calculated one from the Alexandria database"}, "ground_state": {"method": "r²SCAN", "program": "dft", "energy_above_hull_meV_per_atom": 55, "magnetic_order": "antiferromagnetic"}, "notes_on_the_results": {"notes": ["The zone's boundary is listed only where a wave doubles the cell. The softest mode there has 73% of its kinetic energy on Ir and 18% on O, and moves the atoms mostly along b.", "It's calculated as a metal, without LO–TO splitting, so if the real crystal has a gap, the top of each band of modes may be too low.", "The forces are those of its calculated antiferromagnetic order at 0 K.", "The remaining notes are on the crystal's structure and ground state.", "The crystal's relaxation began in space group P2_1/c with 12 atoms in the primitive cell, and didn't keep that symmetry.", "The pattern of the opposed spins is in doubt, since the order that was lowest in rougher runs seems to lack a change of structure by which the ground state gained.", "Spin–orbit coupling takes the ground state's density of states at the Fermi level from 0.14 to 0.09 per eV per atom."]}, "run_times": {"this_property": ["r²SCAN single point, 163 runs (spin-polarised): from 30 s (12 atoms, 480 k-points) to 2.7 min (24 atoms, 240 k-points) on 16 vCPUs, summing to 3.2 h.", "phonopy, phonon spectrum and thermal properties from given force constants (12 atoms): 2 s on 4 vCPUs (AMD EPYC).", "phonopy, phonon density of states from given force constants (12 atoms): 2 s on 4 vCPUs (AMD EPYC).", "phonopy, phonon dispersion from given force constants (12 atoms): 2 s on 4 vCPUs (AMD EPYC).", "Together these used 51 vCPU-hours."]}}